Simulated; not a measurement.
{"formula": "LaNi", "space_group": "Cmcm", "property": "relaxed structure and ground state", "method": {"name": "r²SCAN+D3", "program": "dft", "in_general": "The crystal is relaxed with density functional theory in a plane-wave PAW code, using r²SCAN+D3, with spin. That is r²SCAN, a meta-GGA functional, with the D3(BJ) correction for dispersion forces. DFT starts from a learned potential's guess (PET-MAD or PET-OMat) where that lies near the starting structure, and from the starting structure too where the guess goes far. A few collinear magnetic orders are tried wherever a moment survives, and the relaxation keeps the starting symmetry unless such an order lowers it. All this is at 0 K, for perfectly ordered crystals, without zero-point energy, spin–orbit coupling or a Hubbard U. D3 adds an attraction between pairs of atoms, whose strength goes by their elements and their numbers of neighbours. It is used with Becke–Johnson damping and without its three-body term. D4 has one, but its pair terms differ too, since they depend on charges and have other fitted numbers. In the binding between layers, chains or molecules, that difference outweighed the triples in about half of 38 crystals that we compared. For some elements the pairs' strength can change abruptly with the number of neighbours, which put steps of up to 75 meV per atom in the energies of their measured crystals as we scaled the cells. Such steps turned up with Cr, Mn, Fe, Co, Ni, Ge, Mo, Tc, Ru, Pd, In, Sn, W, Re, Tl and Pb, though seldom with some of them."}, "notes": ["The dispersion term of r²SCAN+D3 can change abruptly with an atom's number of neighbours. As we scaled measured crystals' cells, this put steps of up to 15 meV per atom in the energies of some with Ni. We didn't check this crystal or its elements' references for such a step. One could make its cell and energy wrong."], "values": {"volume_Å3_per_atom": 22.15, "density_g_per_cm3": 7.41, "formation_energy_eV_per_atom": -0.254, "band_gap_eV": 0.0, "magnetic_order": "none"}, "structure": {"cell": {"a": 3.788, "b": 10.854, "c": 4.31}, "sites": [["La", "4c", 0, 0.1337, 0.25], ["Ni", "4c", 0, 0.4249, 0.25]], "relaxed_in": "r²SCAN+D3", "starting_structure": "a calculated one from the Materials Project", "before_relaxation": {"space_group": "Cmcm", "cell": {"a": 3.81, "b": 10.904, "c": 4.363}, "sites": [["La", "4c", 0, 0.1335, 0.25], ["Ni", "4c", 0, 0.4272, 0.25]]}}, "notes_on_the_results": {"notes": ["Relaxed LaNi: space group Cmcm, 4 atoms in the primitive cell, 22.15 Å³ per atom, 7.41 g/cm³", "Neighbours: La has 7 Ni (4 at 2.94, 2 at 2.95 and 1 at 3.16 Å) and 8 La (2 at 3.61, 2 at 3.79 and 4 at 3.82 Å). Ni has 2 Ni at 2.70 Å and 7 La (4 at 2.94, 2 at 2.95 and 1 at 3.16 Å).", "Formation energy: −0.254 eV per atom, from double hcp La (space group P6_3/mmc) and ferromagnetic fcc Ni (space group Fm-3m).", "Magnetism: no moments. No lower state came from starting with parallel or opposed spins.", "Band gap (r²SCAN+D3): none, so it is a metal. The density of states at the Fermi level, averaged over about 0.1 eV, is 0.79 per eV per atom."]}, "run_times": {"this_calculation": ["r²SCAN+D3 single point, 11 runs: from 5 s (4 atoms, 420 k-points, light settings) to 35 s (8 atoms, 192 k-points, spin-polarised, light settings) on 4 vCPUs, summing to 3.4 min.", "r²SCAN+D3 relaxation (4 atoms, 400 k-points, 7 steps): 17 s on 4 vCPUs (AMD EPYC).", "r²SCAN+D3 relaxation (4 atoms, 2,352 k-points, 7 steps): 26 s on 16 vCPUs (Intel Xeon).", "r²SCAN+D3 single point with band energies (4 atoms, 480 k-points, bands at 401 k-points): 16 s on 4 vCPUs (Intel Xeon).", "s-dftd3, D3 dispersion energies at several volumes (4 atoms): 1 s on 4 vCPUs (AMD EPYC).", "Together these used 23 vCPU-minutes."]}}